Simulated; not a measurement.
{"formula": "ZrMnSi2", "space_group": "Pbam", "property": "relaxed structure and formation energy", "method": {"name": "r²SCAN", "program": "dft", "known_error": "On magnetic metals in our tests, it missed measured formation enthalpies by 0.08 eV per atom and volumes by 2% on average. Its competing phases and elements may have used any of our builds. Put on one zero, their energies agreed within 0.13 meV per atom in nine of ten, but about one magnetic run in fifty ended in another state."}, "notes": ["A learned potential took the relaxation's first steps, and DFT finished it. No distortion of lower symmetry was looked for, except any that an order of spins or orbitals brings, so the crystal may be unstable against one.", "The hull is built from a list of measured and predicted phases of these elements, in the same method. Most of those were relaxed by a learned potential and then loosely by DFT, which in a few left the potential's cell as it was.", "In our tests the cohesive energies of 22 transition metals missed by 0.4 eV per atom on average, and a compound carries its elements' errors in proportion.", "The states at the Fermi level are averaged over about 0.1 eV.", "A label such as Zr1 counts that element's sites, in the structure's order.", "The formation energy is relative to ω-Zr (lower in r²SCAN than its usual form), antiferromagnetic δ-Mn (lower in r²SCAN than its usual form) and diamond Si.", "r²SCAN can give a metal moments that are too large, or that the real one lacks, and can choose the wrong order."], "caution": "Some of these results are doubtful; see the notes after them.", "values": {"formation_energy_eV_per_atom": -0.648, "energy_above_hull_meV_per_atom": 8, "cohesive_energy_eV_per_atom": 5.21, "band_gap_eV": 0.0, "states_at_fermi_level_per_eV_per_atom": 0.34, "unenhanced_sommerfeld_coefficient_mJ_per_K2_per_mol_of_atoms": 0.8, "density_g_per_cm3": 5.65, "volume_Å3_per_atom": 14.88, "magnetic_order": "antiferromagnetic", "kind_of_order_is_decided_in_this_method": true, "net_moment_μB_per_formula_unit": 0.0, "dimensions_of_bonding": 3, "is_polar": false, "nearest_neighbours_Å": {"Si–Si": 2.35, "Mn–Si": 2.4, "Zr–Si": 2.74}, "neighbours": {"Zr1": "7 Si at 2.75 to 2.86 Å, 6 Mn (2 at 3.03, 2 at 3.09 and 2 at 3.13 Å) and 4 Zr (2 at 3.31 and 2 at 3.33 Å)", "Zr2": "8 Si at 2.74 to 2.88 Å, 4 Mn at 2.98 to 3.11 Å and 3 Zr (2 at 3.31 and 1 at 3.33 Å)", "Mn1": "6 Si (2 at 2.43 and 4 at 2.47 Å), 2 Mn at 2.60 Å and 4 Zr (2 at 3.02 and 2 at 3.03 Å) [distorted icosahedron]", "Mn2": "6 Si at 2.40 to 2.53 Å, 1 Mn at 2.60 Å and 5 Zr at 2.98 to 3.13 Å [distorted icosahedron]", "Si1": "2 Mn at 2.43 Å, 2 Si at 2.45 and 2.84 Å and 6 Zr at 2.75 to 2.84 Å", "Si2": "4 Mn at 2.47 Å, 5 Zr at 2.74 to 2.86 Å and 1 Si at 2.84 Å", "Si3": "2 Mn at 2.40 Å, 1 Si at 2.41 Å and 4 Zr (2 at 2.85 and 2 at 2.86 Å)", "Si4": "4 Mn (2 at 2.43 and 2 at 2.48 Å), 6 Si at 2.70 to 3.01 Å and 2 Zr at 2.88 Å", "Si5": "2 Si at 2.35 and 2.84 Å, 3 Mn (1 at 2.47, 1 at 2.49 and 1 at 2.53 Å) and 3 Zr (1 at 2.76, 1 at 2.82 and 1 at 2.83 Å)"}, "lowest_mixture_of_other_formulas": [{"formula": "MnSi", "space_group": "P2_13", "share_of_atoms": 0.5, "formation_energy_eV_per_atom": -0.332, "structure_is_from": "the Materials Project"}, {"formula": "ZrSi", "space_group": "Cmcm", "share_of_atoms": 0.5, "formation_energy_eV_per_atom": -0.98, "structure_is_from": "the Materials Project"}], "energy_above_that_mixture_meV_per_atom": 8}, "measured": ["Measured on ZrMnSi2 (Immm): volume 14.72 Å³/atom (diffraction)."], "structure": {"cell": {"a": 9.148, "b": 9.911, "c": 7.875}, "sites": [["Zr", "4g", 0.1674, 0.1795, 0], ["Zr", "8i", 0.1736, 0.4525, 0.2468], ["Mn", "4e", 0, 0, 0.2428], ["Mn", "8i", 0.0859, 0.7505, 0.2532], ["Si", "4g", 0.0395, 0.6179, 0], ["Si", "4g", 0.125, 0.8932, 0], ["Si", "4h", 0.0361, 0.6168, 0.5], ["Si", "4h", 0.1054, 0.9049, 0.5], ["Si", "8i", 0.1619, 0.1799, 0.3505]], "relaxed_in": "r²SCAN", "before_relaxation": {"source": "a calculated one from the Materials Project", "space_group": "Pbam", "cell": {"a": 9.052, "b": 9.862, "c": 7.894}, "sites": [["Zr", "4g", 0.1688, 0.1787, 0], ["Zr", "8i", 0.1744, 0.4516, 0.2459], ["Mn", "4e", 0, 0, 0.247], ["Mn", "8i", 0.084, 0.7485, 0.2499], ["Si", "4g", 0.0387, 0.6204, 0], ["Si", "4g", 0.1221, 0.8936, 0], ["Si", "4h", 0.0396, 0.6258, 0.5], ["Si", "4h", 0.1089, 0.8972, 0.5], ["Si", "8i", 0.1651, 0.1809, 0.3503]]}}, "notes_on_the_results": {"notes": ["Another structure of this formula, a measured one (COD 1535986) in space group Immm, is level with the crystal, and has nearly the same volume.", "In its magnetic order, a distortion shifts atoms by up to 0.02 Å, which is averaged out in the structure that is given."]}, "run_times": {"relaxation_and_ground_state": ["The learned potential PET-OMat, first guess at the structure, which DFT may not use (48 atoms): 11 s on 4 vCPUs (AMD EPYC).", "r²SCAN single point, 80 runs: from 22 s (48 atoms, 72 k-points, light settings) to 4.5 min (48 atoms, 72 k-points, spin-polarised, light settings) on 16 vCPUs (AMD EPYC), summing to 2.0 h.", "r²SCAN relaxation, 7 runs (spin-polarised): from 89 s (48 atoms, 72 k-points, 6 steps) to 5.8 min (96 atoms, 32 k-points, 8 steps) on 16 vCPUs (AMD EPYC), summing to 22 min.", "r²SCAN single point, with its SCF unconverged, 7 runs (48 atoms, 72 k-points, spin-polarised, light settings): 14 to 35 min each on 16 vCPUs (AMD EPYC), summing to 2.3 h.", "r²SCAN single point, 7 runs (48 atoms, 72 k-points, spin-polarised, light settings): 13 to 31 min each on 32 vCPUs, summing to 2.1 h.", "r²SCAN single point with band energies (96 atoms, 64 k-points, bands at 55 k-points, spin-polarised): 10 min on 16 vCPUs (AMD EPYC).", "Together these used 144 vCPU-hours."]}}